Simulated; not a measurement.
{"property": "adsorption energy", "adsorbate": "EtSH", "adsorbate_name": "ethanethiol", "adsorbate_formula": "C2H6S", "surface": "bare α-Al₂O₃(0001)", "series": ["Adsorption of H2S and the thiols, RSH, on bare α-Al₂O₃(0001), changing the group R", "Adsorption of ethyl compounds, EtX, on bare α-Al₂O₃(0001), changing the head group X", "Adsorption of EtSH on bare oxides, changing the oxide", "Adsorption of EtSH on bare Al₂O₃, changing its form and face", "Adsorption of EtSH on α-Al₂O₃(0001), changing how the surface is ended"], "definition": "The energy of the slab with one adsorbate, less those of the relaxed clean slab and the free adsorbate, so that a negative one means binding. It has no zero-point, thermal or spin–orbit term.", "method": "Plane-wave PAW DFT in our DFT code, with a dipole correction and Gaussian smearing of 0.01 eV, extrapolated to none. r²SCAN+rVV10 relaxed the slabs at a cutoff of 570 eV with the Γ point. rev-vdW-DF2, RPBE-D3, HSE06-D3 and ωB97M-V are self-consistent single points on those structures, at 510 eV (570 for ωB97M-V). D3 is the dftd3 library's, with zero damping for RPBE and Becke–Johnson damping for HSE06. VASP 6.6.1 repeated the main single points at 600 eV, from two starts of the spins and with a free moment. The free adsorbate is in a box, at Γ, relaxed from a conformer that the learned potential OrbMol chose. Our DFT code's cutoffs are the middle of a smooth edge, and its single points have its search for lower electronic states. The slab's runs have no spin, and that with the adsorbate was tested for a magnetic state.", "slab": "The slab was cut from the bulk crystal, with 4 Al–O₃–Al layers, of which the lowest is held. Its back is bare and relaxed. Its cell has 56 Al and 84 O, and one adsorbate on one side, which is 0.73 per nm².", "search": "The learned potential PET-MAD with D3 proposed poses from 80 starts and 48 further moves. DFT took a few steps in 10 trials, and went on to relax 4. The search was for the whole molecule, and didn't look for its reactions, whose products may lie much lower. Starts were put in contact, so a barrier may lie between the gas and a structure here.", "known_errors": "Against 25 measured energies of small molecules on bare MgO, TiO₂ and ZnO, r²SCAN+rVV10 passed our check. It missed them by 0.12 eV on average (20% of their mean), always binding too strongly, and changes between like cases by 0.08 eV (23%). The other methods' errors in the energies were 9% in rev-vdW-DF2, 17% in RPBE-D3, 24% in HSE06-D3 and 19% in ωB97M-V. None of those adsorbates had S, so this case counts as unchecked. In 76 adsorptions of molecules on silicon and, less often, its oxide and nitride, mostly weak ones, the mean differences from our values corrected to CCSD(T) were 8% (0.05 eV) for r²SCAN+rVV10, 10% for rev-vdW-DF2, 12% for ωB97M-V, 15% for RPBE-D3 and 17% for HSE06-D3. In 70 random cases, two searches that were at least as thorough as this one differed by over 0.05 eV in five (by up to 1.2 eV, or about 50%), and in a sixth only one of them found a minimum with the molecule whole. So a lower structure is missed in a few per cent or more. In 25 cases, 1.3 to 2 times the area moved the energy by 0.02 eV on average (1%), and 0.19 at most. In 27 cases on nine crystalline faces, a slab half as thick again moved it by 0.01 eV on average (1%) and 0.08 at most, but on rutile TiO₂(110) the thickness moved it by up to 0.3 eV (12%).", "adsorption_energy_eV": {"r²SCAN+rVV10": -1.42, "rev-vdW-DF2": -1.29, "RPBE-D3": -1.34, "HSE06-D3": -1.54, "ωB97M-V": -1.39, "r²SCAN+rVV10 in VASP": -1.45}, "agreement": "The 5 functionals agree on the sign. They span 0.25 eV, or 18% of r²SCAN+rVV10's value.", "log10_of_the_desorption_rate_per_s": {"about": "Only an estimate, which takes the binding energy for the barrier. Its prefactor of 1e16 per second is assumed, and could be off by two or three powers of ten. Each 0.1 eV of error in the energy is about another, and r²SCAN+rVV10 mostly binds too strongly, so the true rate is probably higher, and may lie outside the range. A reaction may come first.", "150 °C": {"r²SCAN+rVV10": -1, "range_over_the_functionals": [-2, 1]}, "300 °C": {"r²SCAN+rVV10": 4, "range_over_the_functionals": [2, 5]}}, "in_r²SCAN+rVV10": {"geometry": {"about": "A bond here is a distance within 0.4 Å of the sum of two covalent radii, or 0.3 Å with H.", "binding": "Its S is bonded to 1 Al of the surface.", "bonds_to_the_surface": {"adsorbate S (which had bonds to 1 C and 1 H) to surface Al (which had bonds to 3 O)": {"ang": [2.42], "bond_index_ICOBI": [0.51]}}, "height_of_its_lowest_S_over_the_outermost_Al_and_O_ang": 2.8, "its_most_changed_bonds_free_and_adsorbed_ang": {"S–C": [[1.822, 1.842]]}, "angles_free_and_adsorbed_deg": {"at its bonded S": [[96.6], [98.2]]}, "largest_move_in_the_slab_but_for_H_ang": {"Al": 0.3}, "shortest_distance_to_its_periodic_images_ang": 8.06}, "parts_of_the_energy_eV": {"straining_the_slab": 0.29, "straining_the_adsorbate": 0.04, "joining_the_two_in_those_shapes": -1.75}, "rVV10's_term_within_the_whole_eV": -0.28, "bader_charges_e": {"net_on_the_adsorbate's_atoms": 0.03, "at_its_closest_bonds_before_and_after": {"adsorbate S (which had bonds to 1 C and 1 H)": [0.0, -0.18], "surface Al (which had bonds to 3 O)": [2.55, 2.55]}}, "dipole_of_the_free_adsorbate_debye": 1.72, "shift_of_the_vacuum_level_on_adsorption_eV": -0.51, "structure": {"about": "In Å, from the slab's nearest atom, with z along the outward normal.", "cell_ang": [[12.576, 0.0, 0.0], [-6.288, 10.891, 0.0], [0.0, 0.0, 28.0]], "adsorbate": ["C -3.12 0.66 3.08", "C -1.78 -0.02 2.93", "S -2.05 -1.84 2.82", "H -2.96 1.74 3.16", "H -3.76 0.47 2.21", "H -3.65 0.34 3.98", "H -1.27 0.29 2.02", "H -1.14 0.13 3.81", "H -0.76 -2.22 2.71"], "nearest_atoms_of_the_slab": ["O 0.00 0.00 0.00", "Al -2.29 -2.04 0.42", "O -2.56 -0.41 -0.05", "O -4.48 1.55 -0.02", "O -1.61 2.03 -0.01", "O -0.75 -2.62 -0.04", "O -5.20 -1.07 0.00", "Al -3.19 2.63 0.04", "Al -4.07 0.02 -0.89", "Al -1.40 0.53 -1.17", "Al 1.31 1.07 0.03", "O -3.57 -3.09 -0.03", "Al 0.38 -1.53 -0.88", "Al -6.78 -0.49 0.09", "O 1.91 -1.93 -0.02"]}}, "orbital_levels_from_the_vacuum_eV": {"about": "A thin slab's edges differ from a thick crystal's, and may be those of either face. An empty level within 1.2 eV of the vacuum is left out.", "r²SCAN+rVV10": {"clean_slab_over_the_whole_zone": {"highest_filled": -6.63, "lowest_empty": -1.29}, "free_adsorbate": {"highest_filled": -5.78}, "with_the_adsorbate_on_the_mesh": {"highest_filled": -6.09, "shares_of_those_on_the_adsorbate": [0.0]}}, "HSE06": {"clean_slab_over_the_whole_zone": {"highest_filled": -7.37}, "free_adsorbate": {"highest_filled": -6.4}, "with_the_adsorbate_on_the_mesh": {"highest_filled": -6.85, "shares_of_those_on_the_adsorbate": [0.0]}}}, "runs_below": "They are those on the slab with its adsorbate, and any that ran out of memory. The references' had like inputs, and are left out with their warnings. The first steps were stopped after six on purpose, which our DFT code can call a failure.", "run_times": ["search for poses with the learned potential PET-MAD-S 1.6.0 and D3 (149 atoms): 1,194 s on 16 vCPUs (AMD EPYC).", "r²SCAN+rVV10 first steps from several poses in our DFT code, 3 runs (149 atoms): 230 to 452 s each on 8 vCPUs (AMD EPYC).", "r²SCAN+rVV10 relaxation in our DFT code, 4 runs (149 atoms): 102 to 279 s each on 8 vCPUs (AMD EPYC).", "r²SCAN+rVV10 single point in our DFT code, 2 runs (149 atoms): 158 to 187 s each on 8 vCPUs (AMD EPYC).", "rev-vdW-DF2 and RPBE single points in our DFT code (149 atoms): 57 s on 8 vCPUs (AMD EPYC).", "HSE06 single point in our DFT code (149 atoms): 18 s on one H200.", "ωB97M-V single point in our DFT code (149 atoms): 23 s on one H200."]}